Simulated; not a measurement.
{"defect": "a vacancy of O", "passivant": "H", "place": "2.2 Å into the amorphous InGaZnO₄ from interface 2, amorphous InGaZnO₄ over amorphous SiO₂", "stack": "amorphous SiO₂ on amorphous InGaZnO₄", "series": ["the passivants of one O vacancy (at O134, a vacancy of O) in a stack of amorphous SiO₂ on amorphous InGaZnO₄, by the passivant", "H at the O vacancy of amorphous InGaZnO₄ in a stack of amorphous SiO₂ on amorphous InGaZnO₄, by its depth at interface 2, amorphous InGaZnO₄ over amorphous SiO₂"], "model": "The clean cell has 245 atoms and is 11.0 × 11.0 Å in the plane. It repeats 14 Å of amorphous InGaZnO₄ and 12 Å of amorphous SiO₂, with no vacuum. The periodic stack has 14 Å of amorphous InGaZnO₄ and 12 Å of amorphous SiO₂, with two abrupt interfaces and no hydrogen. Both glasses were melted and quenched together, with walls to keep their cations from mixing, on the learned potential NEP89, and then annealed on the learned potential PET-MAD, while a restraint kept the layers from polarising along the normal. This one was chosen from 8 that r²SCAN relaxed, by their energies, gaps, built-in fields and odd coordinations. r²SCAN aged it by keeping whichever of 644 local disturbances lowered it, and relaxed its atoms and its period at a fixed area. The disorder of so small a cell leaves a built-in field of about 0.6 V/nm in the amorphous SiO₂, in r²SCAN. It is one model of many possible local structures.", "method": "Plane-wave PAW DFT in our DFT code, with waves that fade out about a cutoff of 510 eV and end at 561, the one k-point (¼, ¼, ¼) and 0.01 eV of Gaussian smearing. The meta-GGA r²SCAN and the screened hybrid HSE06 each relaxed all the atoms, at a fixed lattice. The learned potential PET-MAD, which knows no charge, relaxed 58 starts of the bare defect and 94 with the passivant, and proposed their forms. Rough neutral single points, and then the relaxed states' orbitals, suggested which charges could be stable with the Fermi level between about -0.3 and 2.9 eV on HSE06's scale below. No charge past ±4 was tried, nor past ±2 in a cell that differs from the clean one only by an O atom or an added H. r²SCAN relaxed the likeliest forms, and any that were built by rule, with the charge +2, +1, 0 or −1 when bare and +3, +2, +1 or 0 with the passivant. In each charge that the bare defect or the passivated one held, it also relaxed any new form among the lowest two that another learned potential found from those forms and 32 or more distortions. For the bare and the passivated defect that search had two rounds, whose starts and forms are counted together, repeats included. The second had more and other distortions, and handed up to twice as many forms to r²SCAN. Since the first binding energies suggested that the two cells had settled differently, each was then also started from the other's stable states, with the passivant taken out or put in as ions. In the end, in the model of the images, one Gaussian and its dipole were replaced, unless that gave a lower energy, by three Gaussian charges of either sign, at the defect's centre and 4 Å above and below it, which add up to its own and are fitted to the far atoms' potential. The forms were then ranked again. HSE06 relaxed the lowest of them, and further starts. Each charge's lowest state was then solved again with a free spin and a search for lower electronic states. A charge counts only if it stays at the defect, and its periodic images are removed by this study's own solution of Komsa and Pasquarello's model for layered dielectrics. The single points are only of the charges that HSE06 holds. So small a cell can't show a shallow level. A layer's band edges are calculated apart, in the same functional on a k-mesh, and lined up by the potential at its inner atoms. They are the bulk material's, and lack a thin layer's confinement, though a monolayer's are those of the lone sheet. A crystal's have r²SCAN's shift from spin–orbit coupling, which nothing else has, and a glass's lie in the tails of its bands. No energy has vibrations or temperature.", "known_errors": "Against 10 measured activation energies of H₂'s reaction with dangling bonds and of the H's loss, with zero-point terms, HSE06 was 0.35 eV off on average (16% of their size). That missed our marks, but beat predicting no change between like cases. The others' mean misses were: HISS 0.36 eV (17%), r²SCAN 0.39 eV (18%). At the Si and Ge of a channel, its barriers counted from H₂ in the gas were on average 0.33 eV too low (21%), and its energies to free an H atom 0.48 eV too high (18%). Some of the measured barriers count from H₂ dissolved in the oxide, which could move that first error by 0.1 eV (6%) either way. Those are all in Si, SiGe, SiC or SiO₂, and no other material's, passivant's or step's energy was checked. r²SCAN's anharmonic X–H stretches were on average 2.6% from 12 measured ones, some of them on free surfaces. That failed our check, as it did no better between like cases than predicting no change. Against 10 measured levels of dangling bonds at Si and SiC under SiO₂, HSE06 was 0.58 eV off on average (28% of the gap). That failed our check, as it did no better between like cases than predicting no change. On Si its +1/0 levels were on average 0.31 eV too low (28%), and its 0/−1 levels 0.13 eV too high (12%). On SiC those of a C adatom over a second-layer C, which may not be the measured centre, were 2.01 eV too high (62%). Against 46 measured levels of main-group defects in bulk crystals, placed in the middle of such stacks' channels, HSE06 gave a value for 43, and was 0.13 eV off on average (7% of the gap). That missed our marks, but beat predicting no change between like cases. Against 24 measured levels of transition metals placed likewise, HSE06 was 0.18 eV off on average (13% of the gap). That passed our check. Against 9 measured levels in insulators, which are less surely assigned, HSE06 gave a value for 7, and was 0.54 eV off on average (8% of the insulator's calculated gap), mostly too low. That missed our marks, but beat predicting no change between like cases. Against 36 measured valence offsets at insulators, HSE06 was 0.73 eV off on average (36% of their size), mostly too low. That missed our marks, but beat predicting no change between like cases. HSE06's isotropic hyperfine couplings were a median of 22% from 9 measured ones. That missed our marks, but beat predicting no change between like cases. This stack's HSE06 barrier for holes from amorphous InGaZnO₄ into amorphous SiO₂, as a mean over its interfaces, is 0.81 eV (51%) under one laboratory's measurement. A 4×4 k-mesh moved r²SCAN's formation energies of seven defects by up to 0.03 eV (about 1%) in a stack on Si that is 12 Å wide, and a Si vacancy's by 0.18 eV (about 5%) in one of 11 Å. The search for forms had one round unless the method says two, and it can miss a lower one, above all in a glass. After one round, a harder search put some charge over 0.1 eV lower in r²SCAN in 18 of 70 random defects, by 0.55 eV on average (19% of those formation energies) and up to 1.3. After two, a third round did so in 8 of 50 others, by 0.47 eV on average (23% of those formation energies) and up to 1.0. A state with fewer than two unpaired electrons had our DFT code's light search for lower electronic states, and its standard one lowered none of 180 such states. In 139 defects, VASP's r²SCAN levels on the same structures differed by 0.02 eV on average (0.8% of the first layer's HSE06 gap). In 73 cases drawn at random, a wider search from another seed found a passivated form over 0.1 eV lower in r²SCAN for 21, by up to 3.44 eV (74% of its binding energy). In 69 cases, VASP's r²SCAN binding energy on the same structures differed by 0.03 eV on average (0.5%).", "notes": ["In HSE06's charge +3 the passivant has left the vacancy's neighbours, and bonds only to O133. That charge's energies and levels are those of the open vacancy with the passivant beside it.", "The lone interstitial: In HSE06's charge +1 it brings the new bonds Zn45–O140 and O225–H246.", "Where a charge has rebonded, that goes into its binding and reaction energies too.", "Bare: In HSE06's charge +2 the form given has rebonded, so that the defect left the site at which it was made, or spread into the glass. A level to a charge that stayed includes that rearrangement, which needn't be undone when the carrier returns.", "Bare: In charge +2 the atoms ended in different forms in HSE06 and r²SCAN, so part of their difference is one of structure.", "Bare: In HSE06 the far atoms' potential fits the model of charge +2 poorly, so its correction is less sure.", "Bare: No vacancy was annealed. An ionic glass can close up around an ionised one, so charge +2 may reach lower forms, which would raise its levels. In two bulk cells of amorphous IGZO, anneals gained 0.5 to 0.9 eV, though much of that may have been the glass's own ageing.", "Bare: A level within about 1 eV of an edge of amorphous InGaZnO₄ may be that of a carrier which the glass traps by itself, beside the defect.", "Bare: At a level outside the gap of amorphous InGaZnO₄, one of the two charges would in time give its carrier to those bands. It stays at the defect here, since this thin cell's gap is wider or its own atoms hold it.", "With the passivant: In HSE06 these atoms have left their sites in the clean stack, by up to 2.9 Å: in charge +3, Zn44 and O232. The energies and levels of such a charge include that rearrangement.", "With the passivant: In charge +3 the atoms ended in different forms in HSE06 and r²SCAN, so part of their difference is one of structure.", "With the passivant: In HSE06's charge +3 the stack has rebonded well beyond the defect, and an atom over 5 Å away has moved by over 1 Å. Its energy and levels include that rearrangement.", "With the passivant: In HSE06 the far atoms' potential fits the model of charge +3 poorly, so its correction is less sure.", "With the passivant: Other charges were tried only in r²SCAN, which gave none that HSE06 took up. This cell can't show a shallow level.", "Bare: In HSE06's charge +2 the atoms that have moved or rebonded reach nearly or right across the cell, so that form may need its own periodic images. "], "conventions": "Edges, levels and orbitals count from each functional's own valence edge of amorphous InGaZnO₄, where that layer comes nearest to the bare defect, though a lone interstitial inside that layer counts from the edge at its own place. A built-in field makes that edge vary with depth, which moves any energy that changes the charge. A binding energy is what it takes to remove the passivant, and a reaction energy is negative where passivation gives energy off. An energy at an edge or at mid-gap has the Fermi level there in amorphous InGaZnO₄, and each defect in its lowest held charge. Atoms keep their numbers in the clean stack, added ones follow those, and z runs across the layers. Each near atom is at its periodic image nearest the defect, so a bond may cross the cell's edge. An IAO charge is an atom's charge in our DFT code's intrinsic atomic orbitals.", "band_edges_eV": {"HSE06": {"amorphous InGaZnO₄": {"valence": 0.0, "conduction": 2.62}, "amorphous SiO₂": {"valence": -1.17, "conduction": 6.31}}, "HISS": {"amorphous InGaZnO₄": {"valence": 0.0, "conduction": 3.55}, "amorphous SiO₂": {"valence": -1.33, "conduction": 7.21}}, "TASK": {"amorphous InGaZnO₄": {"valence": 0.0, "conduction": 2.47}, "amorphous SiO₂": {"valence": -1.39, "conduction": 7.11}}, "r²SCAN": {"amorphous InGaZnO₄": {"valence": 0.0, "conduction": 1.51}, "amorphous SiO₂": {"valence": -1.18, "conduction": 5.18}}}, "binding_energy_eV": {"against a free H atom": {"at the valence edge": {"HSE06": 5.06, "HISS": 5.54, "r²SCAN": 4.47}, "at mid-gap": {"HSE06": 3.75, "HISS": 3.77, "r²SCAN": 3.71}, "at the conduction edge": {"HSE06": 2.35, "HISS": 1.24, "r²SCAN": 2.94}}, "against interstitial H, as found at one place 6.0 Å into the amorphous InGaZnO₄": {"at the valence edge, where HSE06 gives that the charge +1": {"HSE06": -0.46, "r²SCAN": -0.16}, "at mid-gap, where HSE06 gives that the charge +1": {"HSE06": -0.46, "r²SCAN": -0.16}, "at the conduction edge, where HSE06 gives that the charge +1": {"HSE06": -0.54, "r²SCAN": -0.17}}}, "reaction_energy_at_mid-gap_eV": {"exchanging atoms with H₂ molecules": {"HSE06": -1.48, "HISS": -1.51, "r²SCAN": -1.38}}, "effect on the gap of amorphous InGaZnO₄": {"bare, it has a deep level in the gap, with a charge that has rebonded; with the passivant, it has the charge +3 across the gap, as a fixed charge or an ionised donor, but in charge +3 the passivant has left the vacancy": ["HSE06", "HISS"], "bare, it has a deep level in the gap; with the passivant, it has the charge +3 across the gap, as a fixed charge or an ionised donor, but in charge +3 the passivant has left the vacancy": ["r²SCAN"]}, "lowest_held_charges_as_the_Fermi_level_rises_through_that_gap": {"bare": {"HSE06": ["+2", "0"], "HISS": ["+2", "0"], "TASK": ["+2", "0"], "r²SCAN": ["+2", "0"]}, "passivated": {"HSE06": ["+3"], "HISS": ["+3"], "r²SCAN": ["+3"]}}, "charge_transition_levels_eV": {"bare": {"+2/+1, which are never the lowest together in HSE06": {"HSE06": 3.1, "HISS": 3.65, "TASK": 2.39, "r²SCAN": 1.89}, "+2/0": {"HSE06": 2.58, "HISS": 3.17, "TASK": 1.87, "r²SCAN": 1.5}, "+1/0, which are never the lowest together in HSE06": {"HSE06": 2.06, "HISS": 2.7, "TASK": 1.35, "r²SCAN": 1.12}}, "passivated": "No deep level was found."}, "agreement_of_the_functionals": {"spread_of_the_binding_energy_at_mid-gap": "0.06 eV, or 2% of HSE06's binding energy", "all_give_the_reaction_with_the_elements_one_sign": true, "all_give_one_effect_on_the_gap": false}, "bare_at_mid-gap_in_HSE06": [{"charge": "+2", "net_spin_moment_mu_B": 0, "atoms": [{"atom": "Ga15", "bonds_angstrom": {"O95": 1.836, "O227": 1.853, "O218": 1.903, "O75": 1.967}, "bond_angles_degrees": [96.8, 98.5, 106.2, 107.4, 116.6, 132.0], "iao_charge": 1.01, "iao_charge_in_the_clean_stack": 1.02}, {"atom": "Zn44", "bonds_angstrom": {"O133": 1.904, "O232": 1.923, "O225": 2.085}, "bond_angles_degrees": [87.1, 95.2, 129.5], "iao_charge": 1.51, "iao_charge_in_the_clean_stack": 1.51}, {"atom": "Zn43", "bonds_angstrom": {"O211": 1.876, "O138": 1.978, "O218": 2.073, "O232": 2.083}, "bond_angles_degrees": [81.4, 102.0, 103.7, 106.1, 107.9, 148.9], "iao_charge": 1.53, "iao_charge_in_the_clean_stack": 1.53}, {"atom": "Ga4", "bonds_angstrom": {"O237": 1.805, "O74": 1.855, "O234": 1.857, "O121": 1.864}, "bond_angles_degrees": [92.3, 96.8, 103.6, 113.9, 122.4, 128.7], "iao_charge": 1.09, "iao_charge_in_the_clean_stack": 1.07}, {"atom": "O79", "bonds_angstrom": {"Ga9": 1.818, "In32": 2.051, "In26": 2.128}, "bond_angles_degrees": [100.9, 121.8, 137.1], "iao_charge": -0.81, "iao_charge_in_the_clean_stack": -0.79}, {"atom": "Ga9", "bonds_angstrom": {"O79": 1.818, "O188": 1.853, "O203": 1.863, "O121": 1.924}, "bond_angles_degrees": [93.3, 98.0, 100.0, 106.5, 117.0, 142.6], "iao_charge": 1.08, "iao_charge_in_the_clean_stack": 1.08}, {"atom": "O221", "bonds_angstrom": {"Ga5": 1.857, "Zn58": 2.028, "Zn46": 2.084, "In27": 2.212}, "bond_angles_degrees": [88.1, 90.5, 107.2, 116.6, 116.9, 123.8], "iao_charge": -1.02, "iao_charge_in_the_clean_stack": -0.92}, {"atom": "Ga17", "bonds_angstrom": {"O189": 1.82, "O108": 1.833, "O140": 1.87, "O114": 1.909}, "bond_angles_degrees": [88.8, 106.7, 107.8, 113.0, 114.5, 121.6], "iao_charge": 1.07, "iao_charge_in_the_clean_stack": 1.08}], "distances_across_the_defect_angstrom": {"Ga15–Zn43": 3.14, "Zn44–Zn43": 3.33, "Ga15–Zn44": 4.0}, "new_bonds_angstrom": {"Ga15–O75": 1.97, "Zn42–O124": 2.19, "Zn43–O218": 2.07, "Zn43–O232": 2.08, "Zn44–O225": 2.09, "Zn46–O73": 1.99, "Zn46–O78": 2.16, "Zn46–O221": 2.08, "Zn51–O213": 2.02, "Zn55–O189": 2.16, "Zn58–O70": 2.26, "Zn58–O83": 2.11, "Zn58–O188": 2.05}, "broken_bonds_angstrom": {"Ga4–O79": 2.81, "Ga9–O221": 2.69, "Ga17–O181": 2.6, "In24–O114": 2.83, "In27–O232": 3.83, "In31–O237": 3.36, "Zn42–O75": 2.7, "Zn43–O87": 2.92, "Zn45–O225": 3.74, "Zn46–O69": 2.47, "Zn46–O227": 3.72, "Zn46–O242": 2.88, "Zn50–O78": 3.29, "Zn51–O106": 3.07, "Zn55–O95": 2.98, "Zn58–O73": 3.03, "Zn58–O192": 4.15}, "largest_move_of_a_host_atom_angstrom": {"within 5 Å": 1.45, "beyond": 1.49}, "included_correction_for_periodic_images_eV": 0.12}], "passivated_in_HSE06": [{"charge": "+3", "net_spin_moment_mu_B": 0, "atoms": [{"atom": "H246", "bonds_angstrom": {"O133": 0.988}, "iao_charge": 0.37}, {"atom": "In21", "bonds_angstrom": {"O75": 2.015, "O228": 2.021, "O199": 2.125, "O71": 2.171}, "bond_angles_degrees": [79.7, 87.3, 103.6, 113.4, 126.0, 142.9], "iao_charge": 1.3, "iao_charge_in_the_clean_stack": 1.28}, {"atom": "O138", "bonds_angstrom": {"Si154": 1.644, "Zn43": 2.127, "Zn44": 2.167}, "bond_angles_degrees": [93.7, 94.8, 126.0], "iao_charge": -1.07, "iao_charge_in_the_clean_stack": -1.03}, {"atom": "In27", "bonds_angstrom": {"O225": 2.069, "O192": 2.124, "O221": 2.227, "O121": 2.242, "O231": 2.256, "O89": 2.278}, "iao_charge": 1.21, "iao_charge_in_the_clean_stack": 1.17}, {"atom": "O232", "bonds_angstrom": {"Zn47": 1.898, "Zn44": 1.939, "In33": 2.093}, "bond_angles_degrees": [101.1, 108.3, 149.1], "iao_charge": -1.18, "iao_charge_in_the_clean_stack": -1.1}, {"atom": "In35", "bonds_angstrom": {"O225": 2.015, "O133": 2.064, "O74": 2.095, "O122": 2.111, "O187": 2.279}, "iao_charge": 1.22, "iao_charge_in_the_clean_stack": 1.15}, {"atom": "O119", "bonds_angstrom": {"Ga10": 1.86, "Ga15": 1.95, "Zn59": 2.208, "In29": 2.306}, "bond_angles_degrees": [86.4, 91.6, 93.7, 109.6, 121.4, 142.3], "iao_charge": -0.88, "iao_charge_in_the_clean_stack": -0.95}, {"atom": "Zn43", "bonds_angstrom": {"O211": 1.926, "O186": 2.085, "O138": 2.127, "O216": 2.247}, "bond_angles_degrees": [78.1, 91.2, 94.5, 95.5, 168.2, 172.4], "iao_charge": 1.54, "iao_charge_in_the_clean_stack": 1.53}], "new_bonds_angstrom": {"Ga3–O89": 2.19, "Ga9–O231": 2.15, "Ga15–O119": 1.95, "Zn43–O186": 2.08, "Zn43–O216": 2.25, "Zn44–O138": 2.17, "Zn44–O211": 2.03, "Zn44–O218": 2.02, "Zn46–O73": 2.12, "Zn58–O83": 2.06, "O133–H246": 0.99}, "broken_bonds_angstrom": {"In21–O138": 2.51, "In27–O232": 3.84, "In35–O119": 3.55, "Zn43–O87": 3.24, "Zn44–O133": 4.7, "Zn45–O225": 3.37, "Zn46–O227": 2.88, "Zn50–O78": 2.59, "Zn55–O95": 2.44, "Zn58–O192": 3.83}, "largest_move_of_a_host_atom_angstrom": {"within 5 Å": 2.95, "beyond": 2.7}, "included_correction_for_periodic_images_eV": 0.74, "near_atoms_angstrom": {"H246": [0.0, 0.0, 0.0], "O133": [0.06, -0.12, 0.98], "O90": [-0.35, 0.71, -1.43], "Zn59": [-2.17, 1.07, -0.14], "Ga3": [0.35, 1.5, 1.88], "Si155": [0.88, 0.14, -2.34], "O87": [1.55, -1.21, -1.72], "O117": [-0.9, 2.45, 0.6], "In35": [-0.11, -1.92, 1.98], "In39": [0.33, 2.77, -1.06], "O222": [-2.68, -0.48, -1.35], "O228": [1.8, 1.47, -2.14], "O187": [0.58, -3.31, 0.31], "Ga8": [1.02, -2.91, -1.41], "O119": [-3.15, -0.17, 1.41], "O88": [1.75, 2.61, 1.59], "O122": [-1.89, -2.81, 1.29], "O89": [1.63, 0.43, 3.31], "In29": [-3.41, -1.93, -0.06], "O74": [-1.21, -1.29, 3.64], "O232": [3.49, -2.3, 0.53], "O225": [1.49, -2.73, 2.89], "Ga10": [-2.91, -0.83, 3.14], "Zn47": [2.31, -3.56, 1.32], "Zn44": [4.1, -1.36, -1.05], "Ga15": [-4.81, 0.69, 0.88], "O138": [4.11, -0.08, -2.8], "In21": [3.49, 2.35, -2.81], "In27": [2.54, -1.47, 4.15], "O75": [4.36, 3.05, -1.13], "O121": [0.7, -1.03, 5.36], "O192": [4.38, -0.73, 3.38], "O211": [4.37, -2.62, -2.62], "Zn43": [3.65, -1.68, -4.14], "O199": [2.25, 3.78, -3.78], "In33": [5.0, -2.19, 1.98], "O186": [2.63, -0.47, -5.49], "Si154": [5.44, 0.41, -3.63], "O71": [-5.42, 1.97, -3.26], "O231": [2.43, -3.15, 5.65], "O221": [3.26, -0.67, 6.1], "O216": [3.11, -3.52, -5.3]}}], "hydrogen's_vibrations_in_r²SCAN": {"charge": "+3", "stretches_with_only_that_bond's_atoms_moving_per_cm": [{"bond": "O133–H246", "length_angstrom": 0.985, "with_H": {"harmonic": 3339, "anharmonic_fundamental": 3043}, "with_D": {"harmonic": 2431, "anharmonic_fundamental": 2275}}], "harmonic_modes_of_its_H_with_all_other_atoms_held_per_cm": [718, 1107, 3239], "their_zero_point_energy_eV": {"H": 0.314, "D": 0.222}}, "higher_forms_with_the_passivant": {"charge +3": {"HSE06": [{"eV_higher": 0.06, "net_spin_moment_mu_B": 0, "new_bonds_angstrom": {"Ga3–O89": 2.2, "Ga9–O231": 2.12, "Ga15–O119": 1.93, "In23–O204": 2.33, "Zn43–O93": 2.2, "Zn43–O186": 2.08, "Zn43–O216": 2.09, "Zn44–O138": 2.01, "Zn44–O211": 2.1, "Zn44–O218": 2.02, "Zn46–O73": 2.12, "Zn55–O189": 2.22, "Zn58–O83": 2.06, "O133–H246": 0.98}, "broken_bonds_angstrom": {"In27–O232": 3.83, "In35–O119": 3.49, "Zn43–O87": 4.19, "Zn43–O138": 2.71, "Zn44–O133": 4.73, "Zn45–O225": 3.43, "Zn46–O227": 2.95, "Zn50–O78": 2.55, "Zn55–O95": 2.76, "Zn58–O192": 3.87, "Zn59–O119": 2.41}}, {"eV_higher": 0.28, "net_spin_moment_mu_B": 0, "new_bonds_angstrom": {"Ga9–O231": 2.18, "Ga15–O119": 1.9, "In23–O204": 2.36, "Zn43–O186": 2.05, "Zn43–O216": 2.18, "Zn44–O138": 2.04, "Zn44–O211": 1.97, "Zn44–O218": 1.93, "Zn46–O73": 2.12, "Zn55–O189": 2.23, "Zn58–O83": 2.06, "Zn59–O133": 2.13, "O232–H246": 0.96}, "broken_bonds_angstrom": {"In27–O232": 3.77, "In35–O119": 3.43, "Zn43–O87": 3.58, "Zn44–O133": 5.21, "Zn45–O225": 3.53, "Zn46–O227": 2.98, "Zn50–O78": 2.62, "Zn55–O95": 2.81, "Zn58–O192": 3.86, "Zn59–O119": 2.49}}], "r²SCAN": [{"eV_higher": 0.27, "net_spin_moment_mu_B": 0, "new_bonds_angstrom": {"Ga9–O231": 2.25, "Ga15–O75": 1.96, "Zn42–O124": 2.19, "Zn43–O218": 2.04, "Zn43–O232": 2.07, "Zn44–O225": 2.11, "Zn46–O73": 2.11, "Zn51–O213": 2.02, "Zn55–O189": 2.17, "Zn58–O83": 2.03, "O133–H246": 0.99}, "broken_bonds_angstrom": {"Ga13–O74": 2.68, "In27–O232": 3.74, "In31–O237": 2.68, "In35–O119": 2.79, "Zn42–O75": 2.75, "Zn43–O87": 3.14, "Zn45–O225": 3.75, "Zn46–O227": 3.01, "Zn50–O78": 2.84, "Zn51–O106": 3.08, "Zn55–O95": 2.86, "Zn58–O192": 3.86}}, {"eV_higher": 0.32, "net_spin_moment_mu_B": 0, "new_bonds_angstrom": {"Ga9–O231": 2.13, "Ga15–O119": 1.9, "Zn43–O186": 2.04, "Zn43–O216": 2.18, "Zn44–O138": 2.04, "Zn44–O211": 1.97, "Zn44–O218": 1.93, "Zn46–O73": 2.12, "Zn55–O189": 2.21, "Zn58–O83": 2.05, "Zn59–O133": 2.12, "O232–H246": 0.97}, "broken_bonds_angstrom": {"Ga13–O74": 2.67, "In27–O232": 3.76, "In35–O119": 3.44, "Zn43–O87": 3.51, "Zn44–O89": 5.46, "Zn44–O133": 5.19, "Zn45–O225": 3.43, "Zn46–O227": 3.02, "Zn50–O78": 2.53, "Zn55–O95": 2.85, "Zn58–O192": 3.9, "Zn59–O119": 2.49}}, {"eV_higher": 0.53, "net_spin_moment_mu_B": 0, "new_bonds_angstrom": {"Ga9–O231": 2.23, "Ga15–O75": 1.99, "Zn42–O124": 2.2, "Zn43–O218": 2.06, "Zn43–O232": 1.98, "Zn44–O225": 2.12, "Zn46–O73": 2.09, "Zn51–O213": 2.05, "Zn55–O189": 2.16, "Zn58–O83": 2.03, "O211–H246": 0.97}, "broken_bonds_angstrom": {"Ga13–O74": 2.71, "In27–O232": 3.72, "Zn42–O75": 2.63, "Zn43–O87": 2.67, "Zn45–O225": 3.71, "Zn46–O227": 3.07, "Zn50–O78": 2.81, "Zn51–O106": 2.98, "Zn55–O95": 2.89, "Zn58–O192": 3.85}}, {"eV_higher": 0.71, "net_spin_moment_mu_B": 0, "new_bonds_angstrom": {"Ga9–O231": 2.24, "Ga15–O75": 1.99, "Zn42–O124": 2.2, "Zn43–O218": 1.96, "Zn43–O232": 1.97, "Zn44–O225": 2.16, "Zn46–O73": 2.09, "Zn51–O213": 2.05, "Zn55–O189": 2.16, "Zn58–O83": 2.04, "O138–H246": 0.97}, "broken_bonds_angstrom": {"Ga13–O74": 2.66, "In21–O138": 2.64, "In27–O232": 3.61, "In35–O119": 2.71, "Zn42–O75": 2.61, "Zn43–O87": 2.85, "Zn43–O138": 2.34, "Zn45–O225": 3.65, "Zn46–O227": 3.1, "Zn50–O78": 2.67, "Zn51–O106": 2.99, "Zn55–O95": 2.88, "Zn58–O192": 3.79}}, {"eV_higher": 0.76, "net_spin_moment_mu_B": 0, "new_bonds_angstrom": {"Ga15–O75": 2.2, "Zn42–O124": 2.11, "Zn43–O218": 2.12, "Zn43–O232": 2.06, "Zn44–O225": 2.08, "Zn46–O73": 1.99, "Zn46–O78": 2.17, "Zn46–O221": 2.09, "Zn51–O213": 2.03, "Zn55–O189": 2.11, "Zn58–O70": 2.24, "Zn58–O83": 2.1, "Zn58–O188": 2.05, "O75–H246": 0.97}, "broken_bonds_angstrom": {"Ga4–O79": 2.75, "Ga9–O221": 2.66, "Ga13–O74": 2.72, "Ga17–O181": 2.73, "In24–O114": 2.86, "In27–O232": 3.82, "In31–O237": 3.38, "Zn42–O75": 3.11, "Zn43–O87": 2.81, "Zn45–O225": 3.72, "Zn46–O69": 2.38, "Zn46–O227": 3.69, "Zn46–O242": 2.85, "Zn50–O78": 3.3, "Zn51–O106": 2.99, "Zn55–O95": 3.04, "Zn58–O73": 3.02, "Zn58–O192": 4.16}}, {"eV_higher": 0.88, "net_spin_moment_mu_B": 0, "new_bonds_angstrom": {"Ga9–O231": 2.06, "Ga15–O119": 1.9, "Zn43–O186": 2.04, "Zn43–O216": 2.23, "Zn44–O138": 2.14, "Zn44–O211": 2.03, "Zn44–O218": 2.01, "Zn46–O73": 2.05, "Zn46–O221": 2.25, "Zn49–O61": 2.2, "Zn58–O83": 2.01, "Zn59–O133": 2.03, "O227–H246": 1.03}, "broken_bonds_angstrom": {"Ga2–O100": 2.43, "Ga9–O221": 2.68, "In27–O232": 3.81, "In35–O119": 3.5, "Zn43–O87": 3.35, "Zn44–O89": 5.31, "Zn44–O133": 4.93, "Zn45–O225": 3.34, "Zn46–O227": 3.14, "Zn49–O178": 2.64, "Zn50–O78": 2.44, "Zn58–O192": 4.0, "Zn59–O95": 2.5, "Zn59–O119": 2.31}}, {"eV_higher": 0.93, "net_spin_moment_mu_B": 0, "new_bonds_angstrom": {"Ga9–O231": 2.23, "Ga15–O119": 1.93, "Zn44–O225": 2.26, "Zn46–O73": 2.1, "Zn58–O83": 2.07, "O218–H246": 1.01}, "broken_bonds_angstrom": {"Ga13–O74": 2.72, "In27–O232": 3.52, "In33–O218": 2.52, "In35–O119": 3.41, "Zn45–O225": 3.6, "Zn46–O227": 2.84, "Zn55–O95": 2.4, "Zn58–O192": 3.65, "Zn59–O119": 2.46}}, {"eV_higher": 1.23, "net_spin_moment_mu_B": 0, "new_bonds_angstrom": {"Ga9–O231": 2.12, "Ga15–O119": 1.9, "Zn43–O186": 2.07, "Zn44–O87": 2.05, "Zn46–O73": 2.09, "Zn55–O189": 2.19, "Zn58–O83": 2.05, "O218–H246": 0.97}, "broken_bonds_angstrom": {"Ga13–O74": 2.71, "In27–O232": 3.42, "In35–O119": 3.51, "Zn43–O87": 3.52, "Zn44–O89": 3.34, "Zn45–O225": 3.13, "Zn46–O227": 3.1, "Zn50–O78": 2.52, "Zn55–O95": 2.84, "Zn58–O192": 3.85, "Zn59–O119": 2.73}}]}}, "charges_tried_and_not_held_with_the_passivant": {"r²SCAN": {"0": "an electron lay in the stack's own empty states, wholly or in part"}}, "run_times": ["r²SCAN relaxation in our DFT code, 90 runs (244 to 246 atoms): 71 to 1,198 s each on 16 vCPUs (AMD EPYC, AMD EPYC 9755, Intel Xeon, Intel Xeon 6975P-C).", "search of the defect's forms with the learned potential PET-MAD, 6 runs (244 to 246 atoms): 237 to 546 s each on 16 vCPUs (AMD EPYC, Intel Xeon).", "r²SCAN single point with a search for lower states in our DFT code, 12 runs (244 to 246 atoms): 119 to 347 s each on 16 vCPUs (AMD EPYC, Intel Xeon).", "r²SCAN rough single points on the proposed forms in our DFT code, 16 runs (244 to 246 atoms): 61 to 208 s each on 16 vCPUs (AMD EPYC, AMD EPYC 9755, Intel Xeon, Intel Xeon 6975P-C).", "relaxations with a learned potential, and not DFT, 18 runs (244 to 246 atoms): 6 to 25 s each on one shared H100.", "HSE06 relaxation in our DFT code, 7 runs (244 to 246 atoms): 16 to 69 s each on one H200.", "HSE06 single point with a search for lower states in our DFT code, 5 runs (244 to 246 atoms): 35 to 39 s each on one H200.", "HSE06 relaxation in our DFT code, 7 runs (244 to 245 atoms): 350 to 1,073 s each on 16 vCPUs (AMD EPYC, Intel Xeon, Intel Xeon Platinum 8488C).", "HSE06 single point with a search for lower states in our DFT code (245 atoms): 828 s on 32 vCPUs (AMD EPYC).", "r²SCAN relaxation in our DFT code, 7 runs (244 to 245 atoms): 11 to 22 s each on one H100.", "r²SCAN single point with a search for lower states in our DFT code, 3 runs (244 to 245 atoms): 12 s each on one H100.", "HSE06 relaxation in our DFT code, 3 runs (244 to 246 atoms): 18 to 61 s each on one H100.", "HSE06 single point with a search for lower states in our DFT code, 4 runs (244 to 246 atoms): 37 to 40 s each on one H100.", "HISS single point with a search for lower states in our DFT code, 4 runs (244 to 245 atoms): 58 to 61 s each on one H200.", "TASK single point with a search for lower states in our DFT code, 4 runs (244 to 245 atoms): 119 to 236 s each on 16 vCPUs (AMD EPYC).", "HISS single point with a search for lower states in our DFT code (245 atoms): 56 s on one H100.", "r²SCAN displacements of hydrogen in our DFT code (245 atoms): 853 s on 16 vCPUs (Intel Xeon)."]}